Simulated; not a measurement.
{"material": "amorphous Mg₀.₆Sc₀.₄O₁.₂ on monolayer MoTe₂", "family": "amorphous insulators on monolayer channels", "design": {"channel": "MoTe2", "host": "Mg", "guest": "Sc", "share": 0.4, "nitrogen": 0}, "what": "one periodic stack of amorphous Mg₀.₆Sc₀.₄O₁.₂ and monolayer MoTe₂, with two interfaces", "formula": "Mg45Mo12Sc30H8O94Te24", "method": "A stack is periodic, with one perfect trigonal prismatic sheet of 12 formula units between the two faces of a film of the insulator. The film was melted and quenched alone by the learned potential PET-MAD, with every mass set to 25 u, and four hydrogens on each face, which extra anions balance (two H₂O in an oxide). Restraints kept it within 21 Å, the anions apart, and each hydrogen on an anion near its face. That potential, with D3's dispersion, laid the sheet on the film and set the stack's height. Then r²SCAN+rVV10 relaxed its atoms for up to about eight steps at Γ, and r²SCAN at one other k-point lined up the sheet and the film's middle by the potentials at their atoms. The insulator's edges are medians over 6 cells of the glass alone, which PET-MAD quenched and r²SCAN relaxed. They are from PBE0 with 1/ε∞ of exact exchange, in one snapshot of PET-MAD's zero-point and 300 K vibrations. The sheet is cut from the 2H crystal, as r²SCAN+rVV10 relaxes that. Its edges are the free sheet's in HSE06, each moved as spin–orbit coupling moves r²SCAN's. The code is our DFT code, but for the crystal, the spin–orbit shifts and the glass's ε∞, which are VASP's.", "check_against_measurements": {"summary": "This method failed its check, against 20 barriers for holes by photoemission on MoS₂ and WS₂ of one or more layers. A change of insulator was 1.31 eV off (root mean square), where 0.5 was allowed and predicting no change gives 1.28. The values were 1.0 eV off, and the worst, one each of TiO₂ and ZnO, 2.5 eV. Three changes of channel on silica were 0.95 eV off, against 0.57. Six conduction edges by internal photoemission were from 0.4 eV too low to 1.4 eV too high. These figures are from before hydrogen was tethered to the anions in the melt. The channel's gap, which the barrier for electrons subtracts, is unchecked, as are the density, the permittivity and the bonds.", "properties": {}}, "caveats": ["The barriers rest on the dipoles of the film's faces, which the potential and the assumed amount of hydrogen set, and the standard errors leave that out. The potential feels no long-range field, and nothing keeps a film unpolarised. So a stack's barriers are for the film's middle, between faces whose own can differ by 2 eV. An insulator that is grown on a sheet may meet it quite differently, and its screening of the sheet's gap isn't included.", "A stack has a gap if r²SCAN gives it over 0.3 eV at its one k-point. The others are averaged in, and the mean is unsound if they are the majority.", "By our own rule, a cell is partly crystallised if its cations' strongest Bragg peak is over half a perfect crystal's. Glassy ones have 0.15 to 0.4 of it, and some lie between.", "The hybrid's gaps of these glasses can miss those of real films by about 2 eV either way. Silica's is 9.9 eV against a measured 8.9 (Afanas'ev and Stesmans, 2000).", "The quick quench leaves defects in some films, such as molecules of water, or silicon with under four anions."], "this_stack": {"electron_barrier_ev": 2.568, "hole_barrier_ev": 1.929, "r2scan_gap_at_one_k_point_ev": 1.443}, "mean_of_all_stacks": {"electron_barrier_ev": 2.677, "hole_barrier_ev": 1.82, "percent_with_a_gap": 100.0}, "partly_crystallised": false, "strongest_bragg_peak_of_the_cations": 0.364, "closest_pair_across_without_hydrogen": {"atoms": "Te–O", "angstrom": 3.02}, "hydrogens_on_no_anion": 0, "oxygens_with_two_or_more_hydrogens": 0, "quench_ps": 14.7, "structure_from_learned_potential": {"lattice_angstrom": [[12.271, 0.0, 0.0], [-6.135, 10.627, 0.0], [0.0, 0.0, 25.909]], "sites_fractional": [["Mo", 0.1666, 0.6774, 0.0646], ["Te", 0.8321, 0.3457, 0.9936], ["Te", 0.8309, 0.3445, 0.1316], ["Mo", 0.3322, 0.0104, 0.0628], ["Te", 0.9988, 0.6752, 0.9962], ["Te", 0.9979, 0.6773, 0.1331], ["Mo", 0.1708, 0.1795, 0.0622], ["Te", 0.8322, 0.8413, 0.9942], ["Te", 0.832, 0.8442, 0.1325], ["Mo", 0.3322, 0.511, 0.063], ["Te", 0.0007, 0.1792, 0.9943], ["Te", 0.0026, 0.1763, 0.1289], ["Mo", 0.4989, 0.8452, 0.0632], ["Te", 0.1664, 0.5125, 0.994], ["Te", 0.1653, 0.5093, 0.1331], ["Mo", 0.4995, 0.3459, 0.0618], ["Te", 0.1659, 0.0108, 0.9938], ["Te", 0.1674, 0.0123, 0.1324], ["Mo", 0.6651, 0.6771, 0.0635], ["Te", 0.3338, 0.3463, 0.9921], ["Te", 0.3344, 0.3455, 0.1319], ["Mo", 0.8318, 0.0093, 0.0623], ["Te", 0.4992, 0.6786, 0.9938], ["Te", 0.4982, 0.6778, 0.1324], ["Mo", 0.6657, 0.1777, 0.062], ["Te", 0.3307, 0.8427, 0.9939], ["Te", 0.3332, 0.8455, 0.133], ["Mo", 0.8301, 0.5107, 0.0637], ["Te", 0.498, 0.1766, 0.9928], ["Te", 0.4992, 0.1795, 0.1306], ["Mo", 0.9995, 0.845, 0.064], ["Te", 0.6666, 0.5125, 0.9933], ["Te", 0.6639, 0.5105, 0.1326], ["Mo", 0.9992, 0.3461, 0.0628], ["Te", 0.6657, 0.0098, 0.9928], ["Te", 0.6677, 0.0127, 0.1318], ["O", 0.844, 0.339, 0.7698], ["O", 0.9385, 0.2, 0.578], ["O", 0.1627, 0.2007, 0.5129], ["Sc", 0.1704, 0.0952, 0.4551], ["Sc", 0.5862, 0.5708, 0.3309], ["O", 0.0558, 0.3795, 0.6656], ["O", 0.8199, 0.4176, 0.4931], ["Mg", 0.9469, 0.3853, 0.2861], ["Mg", 0.7482, 0.5691, 0.6539], ["Sc", 0.0013, 0.8372, 0.5493], ["O", 0.5163, 0.9489, 0.4904], ["O", 0.5935, 0.1909, 0.4643], ["Mg", 0.6531, 0.3237, 0.5272], ["O", 0.1897, 0.5083, 0.5131], ["Sc", 0.9522, 0.1903, 0.6508], ["Sc", 0.7731, 0.8438, 0.4947], ["O", 0.8999, 0.922, 0.5668], ["O", 0.4623, 0.4549, 0.5644], ["Mg", 0.5571, 0.8593, 0.5449], ["O", 0.358, 0.4465, 0.7321], ["Sc", 0.6428, 0.5952, 0.5559], ["O", 0.5417, 0.4371, 0.6712], ["O", 0.166, 0.2885, 0.4033], ["O", 0.7528, 0.9952, 0.5084], ["O", 0.6012, 0.3432, 0.7619], ["O", 0.7665, 0.6758, 0.719], ["O", 0.6161, 0.8432, 0.8234], ["Mg", 0.7527, 0.0792, 0.7244], ["O", 0.0471, 0.6952, 0.7129], ["O", 0.5857, 0.2438, 0.3625], ["O", 0.3674, 0.7346, 0.5531], ["Mg", 0.281, 0.0574, 0.5646], ["Sc", 0.1446, 0.8282, 0.4417], ["Mg", 0.7219, 0.3264, 0.4247], ["O", 0.5714, 0.7101, 0.5176], ["Mg", 0.9132, 0.1379, 0.2955], ["O", 0.0114, 0.3899, 0.874], ["Mg", 0.7027, 0.5268, 0.7699], ["Mg", 0.9424, 0.5606, 0.4475], ["O", 0.129, 0.641, 0.8074], ["O", 0.3688, 0.8567, 0.8636], ["O", 0.5354, 0.7166, 0.7136], ["Mg", 0.502, 0.8623, 0.7039], ["Mg", 0.501, 0.0869, 0.5213], ["O", 0.12, 0.2047, 0.2893], ["Sc", 0.9654, 0.0321, 0.7435], ["Sc", 0.2495, 0.0877, 0.7866], ["O", 0.6896, 0.4602, 0.5791], ["O", 0.0003, 0.2986, 0.3334], ["O", 0.323, 0.1027, 0.298], ["O", 0.3577, 0.4667, 0.4731], ["O", 0.1743, 0.6945, 0.6127], ["Sc", 0.4177, 0.8672, 0.4279], ["O", 0.0769, 0.846, 0.8889], ["O", 0.3434, 0.8851, 0.6865], ["Sc", 0.3589, 0.8467, 0.6114], ["Mg", 0.0692, 0.7621, 0.6432], ["O", 0.3859, 0.4684, 0.3376], ["O", 0.466, 0.2321, 0.5383], ["Mg", 0.1711, 0.3638, 0.7182], ["O", 0.5523, 0.9165, 0.623], ["Sc", 0.6662, 0.7362, 0.7691], ["Mg", 0.1641, 0.5088, 0.8322], ["O", 0.7215, 0.8106, 0.4203], ["Sc", 0.2289, 0.7495, 0.7408], ["Mg", 0.4349, 0.3293, 0.7304], ["O", 0.4079, 0.0087, 0.5817], ["Sc", 0.3725, 0.5673, 0.545], ["O", 0.0602, 0.5119, 0.4138], ["O", 0.7238, 0.0448, 0.2968], ["Mg", 0.5244, 0.6518, 0.4416], ["O", 0.5442, 0.1275, 0.2498], ["O", 0.7975, 0.4952, 0.3972], ["O", 0.851, 0.0933, 0.7856], ["Mg", 0.5157, 0.233, 0.8196], ["Sc", 0.9593, 0.1002, 0.5223], ["Sc", 0.6885, 0.0762, 0.4564], ["Mg", 0.3722, 0.3186, 0.5107], ["Mg", 0.1849, 0.8034, 0.8478], ["Sc", 0.9094, 0.8773, 0.3927], ["O", 0.8619, 0.8641, 0.7922], ["Sc", 0.7018, 0.2973, 0.7168], ["O", 0.1329, 0.8874, 0.7915], ["Sc", 0.9325, 0.2732, 0.8107], ["O", 0.957, 0.9744, 0.4649], ["Mg", 0.7541, 0.624, 0.4228], ["Mg", 0.7901, 0.9538, 0.8361], ["Mg", 0.7158, 0.1555, 0.243], ["Sc", 0.9642, 0.5351, 0.7608], ["O", 0.9063, 0.241, 0.2345], ["Mg", 0.5075, 0.2397, 0.2951], ["O", 0.9723, 0.257, 0.4795], ["O", 0.8334, 0.0059, 0.6824], ["Mg", 0.4281, 0.0646, 0.7101], ["Mg", 0.4041, 0.4488, 0.8121], ["O", 0.3446, 0.5512, 0.6224], ["Mg", 0.1916, 0.3828, 0.3273], ["Mg", 0.0779, 0.1361, 0.3596], ["Sc", 0.8927, 0.3143, 0.5346], ["O", 0.3436, 0.5673, 0.829], ["O", 0.0953, 0.3687, 0.7829], ["Mg", 0.9488, 0.6844, 0.3465], ["Mg", 0.4569, 0.1621, 0.4163], ["O", 0.113, 0.0024, 0.3841], ["O", 0.571, 0.5369, 0.408], ["O", 0.3081, 0.1358, 0.7133], ["O", 0.0914, 0.0859, 0.8002], ["Sc", 0.4919, 0.9725, 0.8114], ["Mg", 0.8742, 0.5573, 0.5537], ["O", 0.6676, 0.68, 0.6231], ["O", 0.4062, 0.063, 0.7888], ["Sc", 0.1694, 0.0762, 0.6606], ["O", 0.2287, 0.6011, 0.7147], ["Mg", 0.3895, 0.6336, 0.3347], ["Sc", 0.6888, 0.9005, 0.3466], ["O", 0.2429, 0.7475, 0.4639], ["O", 0.4018, 0.6949, 0.4088], ["O", 0.598, 0.9745, 0.3909], ["Sc", 0.6245, 0.1087, 0.6231], ["O", 0.821, 0.4649, 0.6881], ["Mg", 0.914, 0.4035, 0.6476], ["O", 0.7987, 0.7029, 0.3461], ["Sc", 0.166, 0.6509, 0.5365], ["Mg", 0.8342, 0.8513, 0.6423], ["O", 0.6022, 0.4316, 0.2939], ["Sc", 0.7517, 0.4322, 0.3232], ["O", 0.3539, 0.2329, 0.4398], ["Mg", 0.2342, 0.5884, 0.4404], ["Sc", 0.4925, 0.5715, 0.6627], ["O", 0.3798, 0.2755, 0.8103], ["O", 0.8762, 0.6055, 0.793], ["O", 0.138, 0.7785, 0.3554], ["O", 0.9088, 0.6979, 0.6055], ["O", 0.0906, 0.1782, 0.6913], ["Mg", 0.4376, 0.7449, 0.8448], ["Sc", 0.4842, 0.314, 0.6113], ["O", 0.9577, 0.7397, 0.4214], ["O", 0.9452, 0.5411, 0.3081], ["O", 0.2978, 0.1926, 0.6117], ["O", 0.5847, 0.5715, 0.8003], ["O", 0.5705, 0.7308, 0.3191], ["Mg", 0.0129, 0.9318, 0.8447], ["Mg", 0.3739, 0.3906, 0.4058], ["O", 0.1365, 0.928, 0.606], ["O", 0.694, 0.1948, 0.5562], ["Mg", 0.3712, 0.6157, 0.7526], ["Mg", 0.9751, 0.3187, 0.4056], ["Mg", 0.1115, 0.6057, 0.3444], ["O", 0.7822, 0.6782, 0.5024], ["O", 0.5531, 0.2034, 0.6604], ["O", 0.7912, 0.2127, 0.6676], ["O", 0.3378, 0.9759, 0.4086], ["O", 0.4041, 0.7977, 0.7712], ["O", 0.5839, 0.0405, 0.7318], ["Sc", 0.9524, 0.7733, 0.7506], ["Mg", 0.2328, 0.9621, 0.3474], ["Mg", 0.678, 0.1468, 0.3457], ["O", 0.7628, 0.2923, 0.2925], ["O", 0.9993, 0.9155, 0.6945], ["Mg", 0.1908, 0.5503, 0.644], ["O", 0.0271, 0.686, 0.5112], ["O", 0.2165, 0.5525, 0.3147], ["O", 0.6059, 0.1514, 0.8517], ["O", 0.1752, 0.9618, 0.4997], ["O", 0.9643, 0.4673, 0.5785], ["O", 0.895, 0.0043, 0.3474], ["O", 0.9119, 0.9838, 0.8884], ["Mg", 0.163, 0.3451, 0.478], ["O", 0.7911, 0.2191, 0.4066], ["H", 0.294, 0.081, 0.263], ["H", 0.4715, 0.0502, 0.2398], ["H", 0.1715, 0.1806, 0.2701], ["H", 0.96, 0.2471, 0.2063], ["H", 0.9541, 0.0559, 0.9104], ["H", 0.6316, 0.157, 0.887], ["H", 0.9712, 0.4067, 0.9021], ["H", 0.034, 0.808, 0.9204]]}, "structure_after_r2scan": {"lattice_angstrom": [[12.271, 0.0, 0.0], [-6.135, 10.627, 0.0], [0.0, 0.0, 25.909]], "sites_fractional": [["Mo", 0.1565, 0.6847, 0.0633], ["Te", 0.806, 0.3525, 0.9885], ["Te", 0.8056, 0.3497, 0.1336], ["Mo", 0.2899, 0.0009, 0.0606], ["Te", 0.9713, 0.6819, 0.0019], ["Te", 0.9716, 0.6851, 0.1256], ["Mo", 0.1604, 0.1858, 0.0597], ["Te", 0.8045, 0.8464, 0.9881], ["Te", 0.8064, 0.8524, 0.1339], ["Mo", 0.2894, 0.501, 0.0615], ["Te", 0.9747, 0.1855, 0.9968], ["Te", 0.9764, 0.1828, 0.1193], ["Mo", 0.4725, 0.867, 0.0611], ["Te", 0.1419, 0.5216, 0.9894], ["Te", 0.138, 0.5153, 0.1346], ["Mo", 0.4734, 0.3695, 0.0606], ["Te", 0.1405, 0.0177, 0.9878], ["Te", 0.1415, 0.0195, 0.1334], ["Mo", 0.6558, 0.6835, 0.0623], ["Te", 0.308, 0.3539, 0.9875], ["Te", 0.307, 0.351, 0.1337], ["Mo", 0.7902, 0.9998, 0.0593], ["Te", 0.4732, 0.684, 0.9986], ["Te", 0.472, 0.6838, 0.1247], ["Mo", 0.6557, 0.1844, 0.0601], ["Te", 0.3046, 0.849, 0.9887], ["Te", 0.308, 0.8534, 0.1345], ["Mo", 0.7874, 0.4996, 0.0624], ["Te", 0.4721, 0.1851, 0.9973], ["Te", 0.4727, 0.1859, 0.1225], ["Mo", 0.9731, 0.8694, 0.0613], ["Te", 0.6411, 0.5194, 0.9886], ["Te", 0.6377, 0.5165, 0.135], ["Mo", 0.9733, 0.3681, 0.0605], ["Te", 0.6383, 0.0162, 0.9875], ["Te", 0.6421, 0.0184, 0.1321], ["O", 0.8503, 0.3388, 0.7704], ["O", 0.9408, 0.1966, 0.579], ["O", 0.1673, 0.1989, 0.5134], ["Sc", 0.1751, 0.093, 0.456], ["Sc", 0.5933, 0.5706, 0.3313], ["O", 0.0584, 0.3769, 0.6666], ["O", 0.8258, 0.4163, 0.4933], ["Mg", 0.9499, 0.3822, 0.2852], ["Mg", 0.7548, 0.5687, 0.6544], ["Sc", 0.0079, 0.8361, 0.5503], ["O", 0.5217, 0.9482, 0.491], ["O", 0.5986, 0.1897, 0.4644], ["Mg", 0.6584, 0.3227, 0.5273], ["O", 0.1956, 0.5076, 0.5134], ["Sc", 0.9553, 0.1878, 0.6518], ["Sc", 0.7785, 0.8418, 0.4952], ["O", 0.9052, 0.9197, 0.5672], ["O", 0.4677, 0.4541, 0.5658], ["Mg", 0.5632, 0.8585, 0.5451], ["O", 0.3639, 0.4448, 0.7327], ["Sc", 0.6481, 0.5937, 0.5566], ["O", 0.5486, 0.436, 0.6724], ["O", 0.1689, 0.2879, 0.4032], ["O", 0.7574, 0.9928, 0.5087], ["O", 0.6065, 0.3417, 0.7626], ["O", 0.774, 0.678, 0.7191], ["O", 0.6242, 0.8433, 0.8241], ["Mg", 0.7573, 0.0769, 0.7259], ["O", 0.054, 0.6948, 0.7139], ["O", 0.5913, 0.2417, 0.362], ["O", 0.3739, 0.7345, 0.5533], ["Mg", 0.2884, 0.0571, 0.566], ["Sc", 0.1496, 0.8258, 0.4428], ["Mg", 0.7282, 0.3254, 0.425], ["O", 0.5771, 0.7083, 0.518], ["Mg", 0.9165, 0.1357, 0.2951], ["O", 0.0138, 0.3928, 0.8748], ["Mg", 0.708, 0.526, 0.7694], ["Mg", 0.9483, 0.5583, 0.4479], ["O", 0.1337, 0.639, 0.8079], ["O", 0.3759, 0.8552, 0.8654], ["O", 0.5412, 0.7149, 0.7146], ["Mg", 0.5078, 0.8609, 0.7049], ["Mg", 0.5053, 0.0856, 0.5215], ["O", 0.125, 0.2032, 0.2888], ["Sc", 0.9736, 0.0331, 0.7451], ["Sc", 0.2559, 0.088, 0.7884], ["O", 0.6944, 0.4579, 0.5798], ["O", 0.0042, 0.2969, 0.3324], ["O", 0.3305, 0.1007, 0.2993], ["O", 0.3638, 0.465, 0.4737], ["O", 0.1807, 0.6938, 0.6132], ["Sc", 0.4239, 0.8662, 0.4282], ["O", 0.0778, 0.8345, 0.8923], ["O", 0.3488, 0.8828, 0.6874], ["Sc", 0.3651, 0.8452, 0.6121], ["Mg", 0.0755, 0.7602, 0.6438], ["O", 0.3909, 0.4672, 0.338], ["O", 0.4707, 0.2304, 0.539], ["Mg", 0.1763, 0.3631, 0.7189], ["O", 0.5582, 0.915, 0.6243], ["Sc", 0.6736, 0.7368, 0.7694], ["Mg", 0.1692, 0.5067, 0.8318], ["O", 0.7282, 0.8092, 0.4203], ["Sc", 0.2351, 0.7456, 0.741], ["Mg", 0.4405, 0.327, 0.731], ["O", 0.4179, 0.0102, 0.5836], ["Sc", 0.3786, 0.5669, 0.5456], ["O", 0.0663, 0.5107, 0.4134], ["O", 0.7261, 0.0421, 0.2971], ["Mg", 0.5289, 0.6486, 0.4423], ["O", 0.5501, 0.1359, 0.2429], ["O", 0.8047, 0.4943, 0.397], ["O", 0.8578, 0.0933, 0.7869], ["Mg", 0.522, 0.2317, 0.8203], ["Sc", 0.9634, 0.0988, 0.5227], ["Sc", 0.6937, 0.0754, 0.4572], ["Mg", 0.3773, 0.3171, 0.5115], ["Mg", 0.1908, 0.8007, 0.8485], ["Sc", 0.9157, 0.8765, 0.3934], ["O", 0.869, 0.863, 0.7939], ["Sc", 0.7067, 0.2954, 0.7175], ["O", 0.137, 0.8869, 0.7947], ["Sc", 0.9357, 0.2723, 0.8119], ["O", 0.9625, 0.9735, 0.465], ["Mg", 0.7596, 0.6226, 0.4232], ["Mg", 0.7989, 0.9538, 0.8373], ["Mg", 0.7169, 0.1519, 0.2435], ["Sc", 0.9685, 0.5342, 0.7613], ["O", 0.9059, 0.236, 0.2328], ["Mg", 0.5141, 0.2389, 0.2942], ["O", 0.9766, 0.2548, 0.4802], ["O", 0.8383, 0.0033, 0.6847], ["Mg", 0.4323, 0.0618, 0.7115], ["Mg", 0.4112, 0.4483, 0.8124], ["O", 0.3497, 0.5513, 0.6229], ["Mg", 0.1964, 0.3822, 0.3268], ["Mg", 0.0833, 0.135, 0.3594], ["Sc", 0.8974, 0.3129, 0.5353], ["O", 0.3488, 0.565, 0.83], ["O", 0.0991, 0.3642, 0.7839], ["Mg", 0.9525, 0.6813, 0.3471], ["Mg", 0.462, 0.1606, 0.416], ["O", 0.1186, 0.0015, 0.3846], ["O", 0.5767, 0.5347, 0.4084], ["O", 0.3121, 0.1335, 0.7148], ["O", 0.0973, 0.0845, 0.8027], ["Sc", 0.4994, 0.9723, 0.8125], ["Mg", 0.8798, 0.5561, 0.5542], ["O", 0.6722, 0.6777, 0.6238], ["O", 0.4109, 0.0603, 0.7903], ["Sc", 0.1749, 0.0756, 0.6616], ["O", 0.2337, 0.5965, 0.7153], ["Mg", 0.3949, 0.6318, 0.3351], ["Sc", 0.6939, 0.8979, 0.3475], ["O", 0.2495, 0.7466, 0.4643], ["O", 0.4074, 0.693, 0.4092], ["O", 0.6041, 0.9724, 0.392], ["Sc", 0.6264, 0.106, 0.623], ["O", 0.8264, 0.4643, 0.6893], ["Mg", 0.9172, 0.4009, 0.6482], ["O", 0.8008, 0.6979, 0.3456], ["Sc", 0.1732, 0.6509, 0.5369], ["Mg", 0.8387, 0.8495, 0.644], ["O", 0.6081, 0.4308, 0.2935], ["Sc", 0.7564, 0.4306, 0.3232], ["O", 0.3581, 0.2304, 0.44], ["Mg", 0.2392, 0.5874, 0.4407], ["Sc", 0.4972, 0.5691, 0.6634], ["O", 0.3858, 0.274, 0.8119], ["O", 0.8806, 0.6052, 0.7936], ["O", 0.1421, 0.7757, 0.3564], ["O", 0.9148, 0.6961, 0.6062], ["O", 0.0954, 0.1771, 0.6924], ["Mg", 0.4438, 0.7433, 0.845], ["Sc", 0.4919, 0.3131, 0.6122], ["O", 0.9622, 0.7399, 0.4217], ["O", 0.9502, 0.5395, 0.3072], ["O", 0.3053, 0.1922, 0.6132], ["O", 0.5913, 0.5716, 0.8004], ["O", 0.5758, 0.7293, 0.3196], ["Mg", 0.0199, 0.9268, 0.8461], ["Mg", 0.3781, 0.3882, 0.4061], ["O", 0.1431, 0.927, 0.6071], ["O", 0.6994, 0.1943, 0.5568], ["Mg", 0.3773, 0.6138, 0.7531], ["Mg", 0.9822, 0.3166, 0.4054], ["Mg", 0.1168, 0.6039, 0.3437], ["O", 0.7876, 0.6764, 0.5031], ["O", 0.5578, 0.2021, 0.6618], ["O", 0.7941, 0.2095, 0.6686], ["O", 0.3432, 0.9742, 0.4094], ["O", 0.4094, 0.7957, 0.7723], ["O", 0.5885, 0.0384, 0.734], ["Sc", 0.9593, 0.7737, 0.7515], ["Mg", 0.2379, 0.9594, 0.3483], ["Mg", 0.685, 0.1452, 0.347], ["O", 0.7661, 0.2894, 0.2925], ["O", 0.0073, 0.9163, 0.6962], ["Mg", 0.1941, 0.547, 0.6443], ["O", 0.0337, 0.6857, 0.5112], ["O", 0.2228, 0.5524, 0.3135], ["O", 0.6147, 0.1519, 0.8519], ["O", 0.181, 0.9602, 0.5005], ["O", 0.9693, 0.4655, 0.5794], ["O", 0.9002, 0.0028, 0.3472], ["O", 0.9253, 0.9912, 0.8904], ["Mg", 0.1681, 0.3435, 0.4786], ["O", 0.7976, 0.2182, 0.4072], ["H", 0.2959, 0.0829, 0.2649], ["H", 0.4757, 0.0607, 0.2319], ["H", 0.177, 0.1797, 0.2696], ["H", 0.9574, 0.2368, 0.2045], ["H", 0.9818, 0.0778, 0.8993], ["H", 0.6366, 0.1555, 0.8877], ["H", 0.9696, 0.4236, 0.8953], ["H", 0.0177, 0.7716, 0.9153]]}, "definitions": "The barrier for holes is the channel's valence edge less the insulator's, and that for electrons is the insulator's conduction edge less the channel's. By our own rule, the glass's valence edge passes over one filled level for every 20 anions, which in oxides usually puts it 0.2 to 0.7 eV under the highest, and with nitrogen can put it further. Its conduction edge passes over up to as many empty levels that are spread over fewer than ten atoms.", "run_times": ["r²SCAN and HSE06 on the channel in our DFT code, 2 runs (3 to 12 atoms): 17 to 235 s each on 16 vCPUs (AMD EPYC, Intel Xeon).", "melt, quench and vibrations of the glass with PET-MAD, 6 runs (121 atoms): 1,260 to 1,463 s each on 4 vCPUs (Intel Xeon).", "r²SCAN relaxation of the glass in our DFT code, 6 runs (121 atoms): 121 to 938 s each on 16 vCPUs (AMD EPYC).", "levels of the glass in our DFT code, once with HSE06 and twice with dielectric-dependent PBE0, 6 runs (121 atoms): 305 to 726 s each on 16 vCPUs (AMD EPYC, Intel Xeon).", "melt and quench of the film with PET-MAD, 16 runs (177 atoms): 2,925 to 3,679 s each on 4 vCPUs (AMD EPYC).", "relaxation of the sheet on the film with PET-MAD and D3, 16 runs (213 atoms): 441 to 1,087 s each on 4 vCPUs (AMD EPYC, Intel Xeon).", "r²SCAN+rVV10 relaxation of the stack in our DFT code, 16 runs (213 atoms): 95 to 365 s each on 16 vCPUs (AMD EPYC, Intel Xeon)."]}